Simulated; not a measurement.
{"formula": "Sr2ScAs2", "space_group": "Ibam", "property": "magnetic ground state among collinear orders", "method": {"name": "r²SCAN+rVV10", "program": "dft", "known_error": "On metals with no moment on V to Ni or in an f shell in our tests, it told rightly whether a magnet has a net moment or is an antiferromagnet in 4 of 7, gave moments to 7 of 18 that have no magnetic order, and made weak magnets' moments several times too large. Its competing phases and elements may have used any of our builds. Put on one zero, their energies agreed within 0.13 meV per atom in nine of ten, but about one magnetic run in fifty ended in another state."}, "notes": ["The moments are spins alone, and a site's is that within a sphere whose radius is about 0.4 of its atom's shortest bond.", "r²SCAN+rVV10 can give a metal moments that are too large, or that the real one lacks, and can choose the wrong order."], "caution": "Some of these results are doubtful; see the notes after them.", "values": {"magnetic_order": "antiferromagnetic", "kind_of_order_is_decided_in_this_method": true, "net_moment_μB_per_formula_unit": 0.0, "site_moments_μB": {"Sc": [0.47, -0.47]}, "list_of_orders": [{"order": "the ground state's order (spins opposed in none of the Sc–Sc pairs at 3.19 Å, all at 7.26 Å and none at 7.30 Å)", "energy_meV_per_magnetic_atom": -7.7}, {"order": "spins opposed in none of the Sc–Sc pairs at 3.19 Å, half at 7.26 Å and all at 7.30 Å", "energy_meV_per_magnetic_atom": -1.2}, {"order": "parallel spins", "energy_meV_per_magnetic_atom": 0}, {"order": "spins opposed in half of the Sc–Sc pairs at 3.19 Å, half at 7.26 Å and all at 7.30 Å (0.3 μB on Sc)", "energy_meV_per_magnetic_atom": 57}]}, "structure": {"cell": {"a": 7.305, "b": 12.556, "c": 6.371}, "sites": [["Sr", "8j", 0.1584, 0.3525, 0], ["Sc", "4a", 0, 0, 0.25], ["As", "8j", 0.2316, 0.1099, 0]], "relaxed_in": "r²SCAN+rVV10", "starting_structure": "a calculated one from the Alexandria database"}, "ground_state": {"method": "r²SCAN+rVV10", "program": "dft", "energy_above_hull_meV_per_atom": 86}, "notes_on_the_results": {"notes": ["By their coarse meshes of k-points, the list's energies can be several meV off.", "Spins are parallel out to 6.37 Å, and opposed in all of the Sc–Sc pairs at 7.26 Å and in none at 7.30 Å. The spins form alternating (010) layers, 6.3 Å apart.", "This is the lowest state found from ten collinear starts. The list's distances and energies, per Sc, are from rougher runs with fewer k-points, on the structure relaxed from parallel spins. With the full k-points, and relaxed only where that promised a gain, this state lies 7.9 meV per Sc below parallel spins. Relaxing this order promised next to no gain, so its structure is the one to which the parallel start relaxed. The list leaves out further states, from +58 up."]}}